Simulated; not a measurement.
{"formula": "BiInSeS2", "space_group": "P2_1/m", "property": "spin–orbit splittings at the band edges", "method": {"name": "r²SCAN with spin–orbit coupling", "program": "dft", "known_error": "In our tests on 11 semiconductors with no atom heavier than tellurium, r²SCAN's split-off energies were typically 5% under the measured ones (in Carrier and Wei, arXiv:cond-mat/0403409), while its gaps are usually too narrow, and its spin splittings have had only one test against measurement (Sakano et al., arXiv:1205.3005)."}, "notes": ["The bands, and so the gap, were made self-consistent with spin–orbit coupling, with no atom moved.", "The crystal has an inversion, which with time reversal keeps every level twofold, so no band's spins are split.", "Coordinates of k are in the reciprocal axes of the conventional cell.", "The remaining notes are on the crystal's structure and ground state.", "Without spin–orbit coupling, the gap in r²SCAN+rVV10 of a compound of Pb, Bi or Po can be far wider than the real one, as it is in PbTe and Bi₂Te₃.", "With spin–orbit coupling a gap in r²SCAN+rVV10 is usually too narrow, so it needn't be nearer the real one than the gap without."], "structure": {"cell": {"a": 6.609, "b": 3.978, "c": 9.954, "beta": 92.11}, "sites": [["Bi", "2e", 0.1137, 0.25, 0.3564], ["In", "2e", 0.7354, 0.25, 0.9876], ["Se", "2e", 0.0738, 0.25, 0.8434], ["S", "2e", 0.4312, 0.25, 0.145], ["S", "2e", 0.7561, 0.25, 0.4747]], "relaxed_in": "r²SCAN+rVV10", "starting_structure": "a calculated one, made by putting other elements into a structure from the Materials Project or the Crystallography Open Database and relaxing it with the learned potential PET-OMat"}, "values": {"r²SCAN_gap_without_the_coupling_eV": 1.45, "r²SCAN_gap_with_the_coupling_eV": 1.08, "valence_top_at": "near k = (0.15, 0.25, 0.46)", "conduction_bottom_at": "zone-boundary point k = (0, 0, 0.5)", "valence_spin_splitting_meV": 0, "valence_spin_splitting_coefficient_α_eV_Å": 0, "conduction_spin_splitting_meV": 0, "conduction_spin_splitting_coefficient_α_eV_Å": 0}, "ground_state": {"method": "r²SCAN+rVV10", "program": "dft", "energy_above_hull_meV_per_atom": 46, "magnetic_order": "none"}, "notes_on_the_results": {"notes": ["Without the coupling, neither edge is a threefold level that lies clear of the other bands, so no split-off energy is given."]}, "run_times": {"this_property": ["r²SCAN single point, 2 runs (10 atoms): 8 s (36 k-points) and 15 s (150 k-points) on 4 vCPUs (AMD EPYC).", "r²SCAN single point with band energies (10 atoms, 36 k-points, bands at 102 k-points): 10 s on 16 vCPUs (AMD EPYC).", "r²SCAN single point with band energies, 3 runs (10 atoms, 36 k-points): from 11 s (bands at 20 k-points) to 14 s (bands at 35 k-points) on 4 vCPUs (AMD EPYC), summing to 39 s.", "r²SCAN+SOC single point with band energies (10 atoms, 36 k-points, with a search for the band edges over many further k-points): 11 s on 16 vCPUs (AMD EPYC).", "Together these used 9.7 vCPU-minutes."]}}